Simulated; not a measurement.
{"formula": "Sr2RhO4", "space_group": "I4_1/acd", "property": "dilute substitutional solute", "of": {"solute": "Al"}, "method": {"name": "r²SCAN supercell, relaxed in a fixed cell and corrected for its strain", "program": "dft", "known_error": "In pure non-magnetic metals, plain r²SCAN missed 22 measured heats of solution by 0.13 eV on average and up to 0.5, 32 changes of volume by 0.6 Å³ and up to 3.8, with transition metals' the worst, and 18 bindings with a vacancy by 0.07 eV and up to 0.2, and all three heats at saturation were 0.3 to 0.7 eV too high; no compound was checked; no magnet was checked in this functional."}, "notes": ["One atom of Al took the place of one of Rh or Sr or O in a ferromagnetic supercell of 112 atoms that repeats every 10.9 Å, and the atoms were relaxed in the fixed cell. Each of four unlike sites was calculated.", "An element's sites are numbered in the order in which the structure lists them.", "The remaining notes are on the crystal's structure and ground state.", "Without a U, r²SCAN can turn an insulating oxide or halide with moments into a metal.", "r²SCAN can give a metal moments that are too large, or that the real one lacks, and can choose the wrong order."], "caution": "The crystal's structure or ground state is in some doubt; see the notes after the results.", "values": {"replaces": "Rh", "heat_of_solution_from_its_element_eV": -6.78, "chemical_potential_of_the_replaced_atom_for_that_heat_from_its_element_eV": -1.2, "heat_of_solution_at_saturation_eV": 0.22, "change_of_volume_Å3_per_solute_atom": -7.9}, "structure": {"origin_choice": 2, "cell": {"a": 5.448, "c": 25.834}, "sites": [["Sr", "16d", 0, 0.25, 0.0508], ["Rh", "8a", 0, 0.25, 0.375], ["O", "16d", 0, 0.25, 0.2953], ["O", "16f", 0.2004, 0.4504, 0.125]], "relaxed_in": "r²SCAN", "starting_structure": "a calculated one from the Materials Project"}, "ground_state": {"method": "r²SCAN", "program": "dft", "energy_above_hull_meV_per_atom": 0, "magnetic_order": "ferromagnetic", "kind_of_order_is_decided_in_this_method": false}, "notes_on_the_results": {"notes": ["Its heat of solution on Rh is −6.78 eV, counted from fcc Al (space group Fm-3m), so dissolving it gives off heat. That is for the growth of the host that favours the solute most, with a chemical potential, counted from the element at 0 K, of −1.20 eV for Rh, in equilibrium with O₂ gas at 1000 K and 1 bar and solid Sr₄RhO₆ from the Materials Project. The heat would be −4.07 eV on Sr, −0.69 eV on O2 and −0.58 eV on O1, in the growth that favours each. So those differences needn't be site preferences. The Al prefers the site of Rh to that of Sr by 2.81 eV where the host is grown poorest in Rh, the site of Rh to that of Sr by 2.49 eV where it is poorest in Sr, and the site of Rh to that of Sr by 2.38 eV where it is poorest in O. At saturation the heat on Rh is 0.22 eV, with chemical potentials, counted from the elements at 0 K, of −6.99 eV for Al and −1.20 eV for Rh, in equilibrium with O₂ gas at 1000 K and 1 bar, solid Sr₄RhO₆ from the Materials Project and solid Sr₃Al₄O₉ (structure by analogy). That heat depends on how stable solid Sr₃Al₄O₉ really is, for which only a predicted structure was used. The higher the heat at saturation, the less dissolves.", "With the Al on Rh, relaxing moves the nearest atoms: 6 O by 0.07 Å inwards on average. The Al stays on the site, and as nearest neighbours has 6 O at 1.90 to 1.97 Å. By the cell's stress and the host's bulk modulus, each atom of Al would shrink the crystal by 7.9 Å³, or 57% of a mean atom's volume. For the fixed cell's strain, 0.01 eV has been taken off its energy there. The Al has next to no moment. It leaves the crystal's net moment as it is.", "On Sr the Al would change the volume by −3.2 Å³, ends 0.96 Å off the site, and has 4 O at 1.77 to 1.89 Å. On O2 it would change the volume by +20.3 Å³, ends 2.67 Å off the site, and has 4 O at 1.74 to 1.81 Å. On O1 it would change the volume by +28.0 Å³, ends 2.46 Å off the site, and has 4 O at 1.71 to 1.79 Å.", "No site between the atoms was calculated. Each cell was relaxed again after the Al had been pushed 0.3 Å off its place, so that no symmetry could hold it. That gained no more than 0.02 eV. A lower form may still have been missed. Zero-point motion and the entropy of vibrations are left out.", "The remaining notes are on the crystal's structure and ground state.", "The magnetic order is undecided, since the lowest states are too close to rank with confidence.", "The Rh ions lie on a symmetry axis and, by a rough count from the net moment, may have their d level partly filled. Uniform strains that split it led to no clearly lower state, but no run started from a Jahn–Teller distortion that alternates from ion to ion. So r²SCAN could have missed a gap that needs such a distortion, or an order of the orbitals or charges.", "The ground state leaves out spin–orbit coupling, which is strong on Rh, and can change or remove the moments, and with them the order and any gap."]}, "run_times": {"this_property": ["Choice of a supercell, 2 runs: 2 s each on 16 vCPUs (AMD EPYC).", "r²SCAN single point, 3 runs (28 atoms, 384 k-points, spin-polarised): 47 to 66 s each on 16 vCPUs (AMD EPYC), summing to 3.0 min.", "r²SCAN single point, 4 runs (112 atoms, 96 k-points, spin-polarised): 7.4 to 14 min each on 32 vCPUs, summing to 42 min.", "r²SCAN relaxation in a fixed cell, 12 runs (112 atoms, 12 k-points, spin-polarised): from 2.2 min (5 steps) to 18 min (31 steps) on 16 vCPUs (AMD EPYC), summing to 72 min.", "Together these used 42 vCPU-hours.", "Its runs, timed or not, include those on the perfect crystal, but not any shared ones behind its elements' energies and its competing phases."]}}